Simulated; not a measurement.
{"formula": "BaCrRuP2", "space_group": "I-4m2", "property": "altermagnetism and spin splitting", "method": {"name": "r²SCAN", "program": "dft", "known_error": "Its classing of a given order agreed with a second analysis for all 137 antiferromagnets in our tests, so it is as sure as the calculated order and structure."}, "notes": ["The remaining notes are on the crystal's structure and ground state.", "r²SCAN puts the magnetic metals Cr, Fe and Co too low in energy beside many of their compounds, so one that has been made can seem unstable, most of all where that element is among its competing phases.", "r²SCAN can give a metal moments that are too large, or that the real one lacks, and can choose the wrong order."], "structure": {"cell": {"a": 4.003, "c": 12.524}, "sites": [["Ba", "2a", 0, 0, 0], ["Cr", "2c", 0, 0.5, 0.25], ["Ru", "2d", 0, 0.5, 0.75], ["P", "4e", 0, 0, 0.3467]], "relaxed_in": "r²SCAN", "starting_structure": "a calculated one from the Alexandria database"}, "values": {"is_altermagnet": false, "largest_spin_moment_within_a_sphere_μB": 2.55}, "ground_state": {"method": "r²SCAN", "program": "dft", "energy_above_hull_meV_per_atom": 19, "magnetic_order": "antiferromagnetic"}, "notes_on_the_results": {"notes": ["In the calculated order, spins are parallel out to 5.66 Å, and opposed in all of the Cr–Cr pairs at 6.87 Å and in none at 8.01 Å. The real crystal's pattern can be another.", "It isn't an altermagnet, since a translation takes one spin's atoms to the other's, which makes the two spins' bands the same at every k-point. None of the orders that were searched is one."]}}